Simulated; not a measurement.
{"formula": "Ni2Pd2Pt", "space_group": "Immm", "property": "electric field gradients and quadrupole couplings", "method": {"name": "r²SCAN", "program": "our DFT code", "known_error": "These runs use our DFT code's usual PAW data, as the ground state did."}, "notes": ["The gradients are for atoms at rest. Vzz is the tensor's principal value of largest size. A coupling is the size of eQVzz/h, for the isotope's tabulated quadrupole moment Q (Stone, IAEA, INDC(NDS)-0833, 2021).", "Spin–orbit coupling is left out, which can move the gradients at and beside Pt. In our tests it moved some heavy elements' by next to nothing, and Bi's in Bi₂Se₃ by over half.", "We haven't compared a gradient at Pt with measurement, so the known error doesn't cover it.", "The gradients are those of the magnetic state, whose order, uneven filling of the orbitals or slight distortion can give a site a gradient or an asymmetry that the structure's symmetry forbids. Where it makes a site's atoms differ, the largest is given. An NQR line leaves out the hyperfine field of that order, which would split it.", "The remaining notes are on the crystal's structure and ground state.", "r²SCAN can give a metal moments that are too large, or that the real one lacks, and can choose the wrong order."], "caution": "Some of these results are doubtful; see the notes after them.", "values": {"sites": {"Ni": {"Vzz_1e21_V_per_m2": 4.77, "asymmetry": 0.34, "isotope": "61Ni", "quadrupole_coupling_size_MHz": 18.7, "highest_NQR_line_MHz": 9.51}, "Pd": {"Vzz_1e21_V_per_m2": -0.86, "asymmetry": 0.34, "isotope": "105Pd", "quadrupole_coupling_size_MHz": 13.7, "highest_NQR_line_MHz": 4.01}, "Pt": {"Vzz_1e21_V_per_m2": 4.53, "asymmetry": 0.99}}}, "structure": {"cell": {"a": 2.721, "b": 3.604, "c": 13.711}, "sites": [["Ni", "4i", 0, 0, 0.4032], ["Pd", "4i", 0, 0, 0.1949], ["Pt", "2a", 0, 0, 0]], "relaxed_in": "r²SCAN", "starting_structure": "a calculated one from the Alexandria database"}, "ground_state": {"method": "r²SCAN", "program": "our DFT code", "energy_above_hull_meV_per_atom": 28, "magnetic_order": "ferromagnetic"}, "notes_on_the_results": {"notes": ["By Löwdin's projections in our DFT code, Pt's d orbitals hold 9.03 electrons, and dxy + dx²−y² − (dxz + dyz)/2 − dz² is −0.07, with z along the axis of Vzz. These counts move charge from anions to cations, so they compare only between sites with like neighbours, and to about 0.03 electron. A positive imbalance makes Vzz more positive, but uneven p orbitals, which aren't counted, often outweigh it.", "The gradient at Pd and Pt is what is left of large parts that cancel. In our repeats of gradients over 0.3 × 10²¹ V/m² that passed our other checks, our DFT code's and VASP's sizes differed by over a quarter at 3 of 36 sites of Pd.", "The gradient at Ni is less sure than the known error says. In our repeats of gradients over 0.3 × 10²¹ V/m² that passed our other checks, our DFT code's and VASP's sizes differed by over a quarter at 17 of 48 sites of Ni, against 4% of the sites of most other elements.", "At Ni and Pd, a coarser mesh of k-points may change the gradient by up to a quarter, or by 0.04 × 10²¹ V/m² where it is small.", "Where the asymmetry is near 1, Vzz's sign and axis say little."]}, "run_times": {"this_property": ["Our DFT code, r²SCAN single point with electric field gradients (5 atoms, 6,480 k-points, spin-polarised): 3.8 min on 16 vCPUs (Intel Xeon).", "Our DFT code, r²SCAN single point with electric field gradients on a coarser k-mesh as a check (5 atoms, 3,125 k-points, spin-polarised): 1.7 min on 4 vCPUs (Intel Xeon).", "Our DFT code, r²SCAN single point (5 atoms, 1,280 k-points, spin-polarised): 1.8 min on 4 vCPUs (AMD EPYC).", "Together these used 76 vCPU-minutes."]}}